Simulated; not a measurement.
{"material": "amorphous Si₅₀Ca₂₉B₂₁ oxynitride with 13% N", "nominal_atomic_percent": {"B": 8.38, "Ca": 11.57, "N": 7.81, "O": 52.3, "Si": 19.94}, "how_its_cells_were_made": "The learned potential PET-MAD-S 1.6 cooled 6 melts of about 99 atoms (starting temperature 3900 to 4400 K) at 110 to 120 K/ps, with its pressure corrected to DFT's, to 45% of their starting temperature, and then to 300 K in a few ps. VASP, in r²SCAN+rVV10 without spin, then relaxed each glass's atoms and volume at 0 K. Springs kept the hot anions from pairing. So fast a quench leaves more disorder than a real glass has, and the composition may really crystallise or unmix.", "caution": "Some of these results are doubtful; see the notes after them.", "cell": "Number 5 of 6. One cell's values scatter about the glass's.", "atoms_in_the_cell": {"B": 8, "Ca": 11, "N": 8, "O": 51, "Si": 20}, "structure": {"method": "A learned potential's quench, last relaxed in r²SCAN+rVV10 by our DFT code.", "cubic_cell_side_angstrom": 10.796, "positions_angstrom": {"B": [[3.22, 9.03, 10.48], [6.89, 1.27, 10.22], [7.88, 5.81, 1.24], [0.34, 0.46, 8.53], [2.4, 10.4, 7.32], [4.55, 7.0, 10.49], [7.59, 2.49, 6.32], [5.19, 8.16, 4.62]], "Ca": [[10.28, 2.46, 10.74], [6.89, 3.26, 1.55], [8.53, 10.61, 7.08], [5.37, 0.19, 7.54], [1.49, 9.66, 4.97], [6.96, 4.57, 8.92], [10.67, 9.46, 10.64], [10.13, 5.91, 9.77], [3.25, 9.31, 2.38], [6.59, 8.75, 10.19], [4.27, 5.88, 7.45]], "N": [[5.61, 0.39, 5.0], [8.04, 3.87, 6.67], [8.3, 9.68, 1.07], [10.62, 4.87, 7.58], [1.08, 0.45, 7.17], [0.97, 0.91, 9.75], [4.38, 8.39, 0.03], [5.37, 7.77, 5.89]], "O": [[1.97, 6.51, 7.91], [2.26, 7.85, 3.89], [8.66, 5.28, 2.3], [3.55, 1.96, 10.11], [6.67, 5.1, 4.61], [0.07, 0.79, 4.58], [2.09, 8.46, 9.87], [10.69, 7.98, 4.96], [2.8, 3.54, 3.95], [1.28, 5.84, 5.37], [2.37, 4.28, 1.67], [9.93, 2.13, 6.84], [4.75, 5.15, 2.82], [1.31, 2.82, 5.62], [0.27, 6.38, 2.89], [0.13, 3.92, 3.18], [1.32, 1.88, 2.32], [5.72, 2.88, 3.6], [3.02, 0.26, 3.82], [4.4, 4.41, 5.5], [7.4, 7.11, 1.27], [7.98, 1.45, 0.34], [7.21, 6.33, 7.04], [7.15, 1.01, 2.68], [6.46, 0.16, 9.69], [6.86, 9.03, 7.86], [4.74, 4.03, 8.77], [8.18, 8.49, 5.79], [3.72, 2.01, 5.93], [5.06, 8.48, 3.42], [4.75, 3.72, 0.73], [8.95, 6.09, 5.09], [10.67, 7.88, 8.82], [8.72, 8.13, 3.27], [6.24, 2.49, 10.1], [10.6, 4.62, 0.71], [7.15, 1.64, 7.26], [7.57, 4.98, 0.24], [7.75, 2.09, 4.99], [3.2, 10.77, 8.49], [9.91, 10.71, 8.71], [2.56, 4.34, 6.96], [3.8, 6.1, 0.48], [9.08, 3.45, 9.11], [9.84, 7.53, 0.75], [2.98, 10.34, 0.21], [3.37, 10.36, 6.23], [9.71, 1.09, 2.11], [1.92, 8.99, 7.32], [5.4, 6.64, 9.48], [0.77, 10.04, 2.51]], "Si": [[9.56, 3.6, 7.57], [1.65, 3.39, 2.85], [3.86, 4.87, 1.48], [4.68, 3.07, 10.01], [6.83, 7.95, 6.67], [1.02, 6.94, 4.21], [7.74, 5.3, 5.81], [10.32, 5.1, 2.21], [3.95, 0.6, 5.07], [5.28, 4.38, 4.16], [8.66, 8.15, 1.65], [2.61, 0.67, 9.85], [2.92, 3.39, 5.62], [9.12, 7.66, 4.74], [0.33, 0.71, 2.9], [0.47, 1.57, 6.05], [6.49, 1.47, 4.15], [1.41, 7.97, 8.44], [1.25, 5.33, 6.93], [8.28, 0.41, 1.64]]}}, "density": {"method": "The volume that VASP's r²SCAN+rVV10 gave after the learned potential's quench.", "known_error": "It was 4% from the measured density (root mean square) in 45 oxide glasses and dense films.", "g_per_cm3": 2.66}, "thermal_conductivity": {"method": "Calculated by the harmonic theory of Allen and Feldman, in r²SCAN+rVV10 without spin, by our plane-wave PAW DFT code. That relaxed the cell's atoms again at its volume, to 0.003 eV/Å, and found its force constants by perturbation theory, at 500 eV and Γ. They were interpolated to 4×4×4 wavevectors, with the long-ranged forces of the Born charges. A mode's diffusivity sums its couplings to the others by the heat flux, and we gave that sum's delta function a Gaussian's standard deviation of 1.5 meV, which is four spacings of the lower half of the modes. The modes have Bose–Einstein statistics, and the structure is frozen at every temperature. Anharmonicity, the long free paths of sound waves, any electrons' heat and a film's interfaces are left out.", "known_error": "It usually reads low, and it failed its check on films. For about 55 bulk oxide glasses at room temperature, it gave a median 0.8 of the measured value, and 0.65 to 1.1 for eight in ten. About a quarter of those were measured as diffusivities, which we multiplied by our own heat capacities. For 19 oxide and nitride films the median was 0.8 too, but that range was 0.5 to 1.6, and it predicted the changes between one laboratory's films no better than assuming none. In–Zn and In–Ga–Zn oxides read 0.45 to 0.75, and no oxide of Hf or Zr could be checked. Other temperatures are nearly unchecked, and the cold values can be much lower still, as Si₃N₄'s was at 100 K.", "at_300_k_w_per_m_k": 0.832, "along_x_y_and_z_at_300_k_w_per_m_k": [0.798, 0.937, 0.762], "by_temperature_w_per_m_k": {"100 K": 0.436, "150 K": 0.595, "200 K": 0.701, "250 K": 0.776, "300 K": 0.832, "400 K": 0.908, "500 K": 0.956, "600 K": 0.987}}, "dielectric_response": {"method": "Perturbation theory in r²SCAN+rVV10 by our DFT code, on a shifted 2×2×2 mesh, with the ions' part from the harmonic modes at Γ. One soft mode can dominate that part in a cell.", "known_error": "These weren't themselves checked against measurements. In 356 oxide cells both constants were a median 2% above those of a method in VASP, whose static constant erred by about 25% against measured oxides. That one was 1.6 to 1.8 times too high for five of nine films with much La or Zr, and only 0.4 to 0.6 of the four highest measured constants, those of Nb₂O₅, SrTa₂O₆, LaLuO₃ and a bismuth borate.", "electronic_dielectric_constant": 2.72, "static_dielectric_constant": 7.5, "mean_born_charges_e": {"B": 2.02, "Ca": 2.37, "N": -2.02, "O": -1.78, "Si": 3.22}}, "notes_on_the_results": {"caution": ["In this cell, as last relaxed in r²SCAN+rVV10 by our DFT code, boron has only two neighbours within 2 Å at 1 of 8 sites. The learned potential's fast quench often leaves such atoms, which a real glass needn't have. In r²SCAN+rVV10, cells with them typically have a harmonic mode at 1,800 to 2,100 cm⁻¹, which cells without them lack."]}, "run_times": ["r²SCAN+rVV10 relaxation, perturbation theory with a field and Allen–Feldman sums in our DFT code (98 atoms): 399 s on 16 vCPUs (AMD EPYC)."]}